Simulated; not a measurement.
{"formula": "K2MnU3O11", "space_group": "R-3c", "property": "orbital make-up of the electronic states", "method": {"name": "r²SCAN+U (U = 1.7 eV on Mn and 1 eV on uranium), with Löwdin's projections of the states", "program": "dft", "known_error": "We haven't tested it with a U on an f shell, and without a U another choice of orbitals often changes a share by 10 to 60% of itself, and typically moves a centre by 0.1 eV, or by 0.3 for an early metal's d and 0.7 for a metal's p."}, "notes": ["The DFT code projects the states on free atoms' orbitals, made orthogonal by Löwdin's method, and our own script averages over energy, so counts and shares are approximate.", "A shell's centre is the mean energy of the middle 80% of its filled states, over all its element's atoms, and its marks are the means around their 10% and 90% points. Its count includes its share of the bonds, so a formally empty shell has one too.", "What a shell has below the lowest energy that is counted, as in the 2s bands of N, O and F, is left out, so its count can be short.", "Energies are from the valence-band top, and states are counted down to −12 eV, or −17 for K 3p. A shell may have gaps between its marks, so its centre is a mean and needn't be a level. Weight in a distant band can pull a mark far out, and the centre too.", "The U lowers the filled states of the shell that it acts on and raises the empty ones, so these figures depend on its size.", "In reality the 5f states of U are much changed by spin–orbit coupling and by correlation, which are left out, so their figures are only a rough guide.", "The shares of the highest filled and the lowest empty state are means over any states that are degenerate with them. Those within 0.3 eV can differ, since a flatter band nearby can outweigh that state.", "The rest of the states lies in shells that aren't named, such as most elements' outer s, or in no orbital, as between the atoms. Most metals' empty p shells aren't projected on, so their neighbours' counts and shares take in part of that weight.", "The d shell of U is wide enough to take in part of the neighbours' states, so its weight in the filled states can be too high.", "The remaining notes are on the crystal's structure and ground state.", "In our tests on oxides of divalent Mn or Ni, the gap in r²SCAN with a U was mostly too narrow, by up to 1.8 eV.", "With spin–orbit coupling a gap in r²SCAN+U is usually too narrow, so it needn't be nearer the real one than the gap without.", "r²SCAN+U can choose the wrong magnetic order, or give one to a crystal that really has none."], "caution": "The crystal's structure or ground state is in some doubt; see the notes after the results.", "values": {"filled_shells": {"K 3p": {"electrons_per_atom": 6.0, "centre_eV": -12.03, "lower_mark_eV": -12.1, "upper_mark_eV": -12.0}, "Mn 3d": {"electrons_per_atom": 5.1, "centre_eV": -2.15, "lower_mark_eV": -4.3, "upper_mark_eV": -0.2}, "U 6d": {"electrons_per_atom": 1.7, "centre_eV": -3.86, "lower_mark_eV": -4.9, "upper_mark_eV": -2.4}, "U 5f": {"electrons_per_atom": 2.4, "centre_eV": -2.4, "lower_mark_eV": -3.8, "upper_mark_eV": -0.9}, "O 2p": {"electrons_per_atom": 4.6, "centre_eV": -2.77, "lower_mark_eV": -4.5, "upper_mark_eV": -1.0}}, "shares_within_0.3_eV_of_the_valence_band_top_percent": {"Mn 3d": 45, "O 2p": 33, "U 5f": 14, "U 6d": 2, "the rest": 5}, "shares_within_0.3_eV_of_the_conduction_band_bottom_percent": {"U 5f": 97, "O 2p": 2, "U 6d": 1, "the rest": 1}, "shares_of_the_highest_filled_state_percent": {"O 2p": 47, "Mn 3d": 32, "U 5f": 15, "the rest": 6}, "shares_of_the_lowest_empty_state_percent": {"U 5f": 98, "O 2p": 1}, "other_spins_edge_below_the_valence_band_top_eV": 0.45, "other_spins_edge_above_the_conduction_band_bottom_eV": 0.03, "top_and_bottom_have_opposite_spins": false}, "structure": {"cell": {"a": 6.841, "c": 36.893}, "sites": [["K", "12c", 0, 0, 0.1715], ["Mn", "6b", 0, 0, 0], ["U", "18e", 0.364, 0, 0.25], ["O", "12c", 0, 0, 0.0948], ["O", "18e", 0.7482, 0, 0.25], ["O", "36f", 0.0185, 0.2796, 0.5323]], "relaxed_in": "r²SCAN+U (U = 1.7 eV on Mn and 1 eV on uranium)", "starting_structure": "a measured one from the Crystallography Open Database"}, "ground_state": {"method": "r²SCAN+U", "program": "dft", "energy_above_hull_meV_per_atom": 0, "magnetic_order": "ferromagnetic"}, "notes_on_the_results": {"notes": ["The highest energy at which K 3p holds most of the states is −11.89 eV, and the next band begins 6.50 eV above that.", "The remaining notes are on the crystal's structure and ground state.", "The ground state's band edges weren't searched for again with spin–orbit coupling, so its gap with that may be too wide."]}, "run_times": {"this_property": ["r²SCAN+U single point with density of states (34 atoms, 5×5×5 k-mesh, 10×10×10 k-mesh for the density of states, spin-polarised): 5.0 min on 16 vCPUs (AMD EPYC)."]}}